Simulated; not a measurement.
{"formula": "BaCa2MgSi2O8", "space_group": "P-3", "property": "Seebeck coefficient against doping and temperature", "of": {"carriers": "electrons"}, "method": {"name": "Boltzmann equation at a constant relaxation time, on r²SCAN's bands with spin–orbit coupling", "program": "The DFT code and BoltzTraP2 26.3.1"}, "notes": ["BoltzTraP2 interpolated the bands from 65 k-points that symmetry leaves distinct, and misses further points near the edges by about 3 meV.", "Each mass is that of one parabolic band with as many electrons and the same conductivity or Seebeck coefficient.", "The values without an axis are for grains of all orientations side by side.", "While one sign of carrier conducts, the coefficient depends on how the relaxation time changes with energy, and not on its length. The second set of values has scattering in proportion to the density of states, which in doped crystals missed measurements by more, nearly always falling short, and sometimes had the wrong sign.", "Doping only moves the Fermi level in the static crystal's bands, which is crude at 10²¹ per cm³. Phonon drag and polarons are left out, and whether the crystal can be so doped or so heated isn't calculated.", "The remaining notes are on the crystal's structure and ground state.", "The gap in r²SCAN is typically 20 to 30% too narrow, by our tests."], "caution": "Some of these results are doubtful; see the notes after them.", "structure": {"cell": {"a": 5.425, "c": 6.8}, "sites": [["Ba", "1a", 0, 0, 0], ["Ca", "2d", "1/3", "2/3", 0.3407], ["Mg", "1b", 0, 0, 0.5], ["Si", "2d", "1/3", "2/3", 0.7727], ["O", "2d", "1/3", "2/3", 0.0085], ["O", "6g", 0.1163, 0.3544, 0.6752]], "relaxed_in": "r²SCAN", "starting_structure": "a measured one from the Crystallography Open Database"}, "values": {"net_doping_per_cm3": [1e+18, 1e+19, 1e+20, 1e+21], "seebeck_coefficient_microvolt_per_K": {"300 K": [-389, -200, -57, null], "600 K": [-475, -280, -105, null], "900 K": [-530, -333, -154, -101]}, "seebeck_coefficient_with_scattering_by_density_of_states_microvolt_per_K": {"300 K": [-340, -160, -36, null], "600 K": [-429, -236, -68, null], "900 K": [-477, -281, -97, 47]}, "seebeck_coefficient_by_axis_microvolt_per_K": {"a": {"300 K": [-390, -201, -57, null], "600 K": [-475, -280, -104, null], "900 K": [-529, -332, -152, -98]}, "c": {"300 K": [-386, -198, -58, null], "600 K": [-475, -280, -108, null], "900 K": [-533, -336, -159, -108]}}, "conductivity_over_relaxation_time_1e18_per_ohm_m_s": {"300 K": [0.064, 0.64, 6.4, null], "600 K": [0.063, 0.63, 6.1, null], "900 K": [0.059, 0.58, 5.4, 25]}, "conductivity_over_relaxation_time_by_axis_1e18_per_ohm_m_s": {"a": {"300 K": [0.069, 0.69, 6.9, null], "600 K": [0.068, 0.68, 6.5, null], "900 K": [0.063, 0.63, 5.8, 26]}, "c": {"300 K": [0.055, 0.54, 5.3, null], "600 K": [0.053, 0.53, 5.1, null], "900 K": [0.05, 0.49, 4.6, 24]}}, "fermi_level_above_the_conduction_band_bottom_eV": {"300 K": [-0.05, 0.02, 0.17, null], "600 K": [-0.16, -0.03, 0.16, null], "900 K": [-0.29, -0.1, 0.13, 0.46]}, "conductivity_mass_in_electron_masses": {"300 K": [0.44, 0.44, 0.44, null], "600 K": [0.44, 0.45, 0.46, null], "900 K": [0.48, 0.48, 0.52, 1.1]}, "seebeck_mass_in_electron_masses": {"300 K": [0.44, 0.44, 0.42, null], "600 K": [0.43, 0.43, 0.41, null], "900 K": [0.44, 0.44, 0.46, 1.2]}, "highest_power_factor_over_relaxation_time_1e10_W_per_m_K2_s": {"300 K": 2.9, "600 K": 14, "900 K": 26}, "doping_at_that_power_factor_per_cm3": {"300 K": 3e+19, "600 K": 9e+20, "900 K": 1e+21}, "seebeck_coefficient_at_that_power_factor_microvolt_per_K": {"300 K": -131, "600 K": -74, "900 K": -101}, "with_a_coefficient_of_at_least_100_microvolt_per_K": {"highest_power_factor_over_relaxation_time_1e10_W_per_m_K2_s": {"600 K": 7.3}, "doping_at_that_power_factor_per_cm3": {"600 K": 5e+19}, "seebeck_coefficient_at_that_power_factor_microvolt_per_K": {"600 K": -147}}, "gap_of_these_bands_eV": 6.01}, "ground_state": {"method": "r²SCAN", "program": "dft", "energy_above_hull_meV_per_atom": 0, "magnetic_order": "none"}, "notes_on_the_results": {"notes": ["The bands have a gap of 6.01 eV, against a gap of 6.01 eV without spin–orbit coupling.", "Within 0.3 eV of their bottom, the conduction bands have minima at Γ (one valley).", "A null Seebeck coefficient at one doping is where the Fermi level would lie over 0.5 eV beyond the gap, which wasn't calculated.", "The highest power factor is sought among the dopings of 10¹⁷ to 10²¹ per cm³ that give the coefficient the carriers' own sign, and leave the Fermi level within 0.5 eV of the gap. At 600 and 900 K it is still rising at one of those limits. At 600 K its coefficient is under 100 μV/K in size, so the carriers' own conduction of heat would leave a poor thermoelectric.", "The remaining notes are on the crystal's structure and ground state.", "Learned potentials relaxed some other structures of this formula and put them higher, and DFT didn't calculate them, so one may still be lower."], "on_the_method": {"known_error": "In our only tests with gaps over 1 eV in r²SCAN, on three oxides and TiCoSb, whose gaps reach 2.2 eV, it fell short of all 14 measured coefficients, typically by a third."}}, "run_times": {"this_property": ["r²SCAN+SOC single point with band energies, 3 runs (14 atoms, 72 k-points): from 10 s (bands at 4 k-points) to 19 s (bands at 52 k-points) on 16 vCPUs (AMD EPYC), summing to 46 s.", "BoltzTraP2, band interpolation and Boltzmann transport (14 atoms, 14 bands, 65 irreducible k-points): 6 s on 4 vCPUs (AMD EPYC).", "BoltzTraP2, band interpolation and search for valleys (14 atoms, 14 bands, 65 irreducible k-points): 2 s on 4 vCPUs (AMD EPYC).", "Together these used 13 vCPU-minutes."]}}